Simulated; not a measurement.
{"pair": "Zr–Mo", "atomic_numbers": [40, 42], "series": ["Short-range repulsion between Zr and another atom", "Short-range repulsion between Mo and another atom"], "about": "The energy of two neutral atoms as they're pushed together, over that of the separate atoms in the same method. It sets how an ion scatters and slows in plasma etching, sputtering and implantation. Each value is that of the lowest electronic state found with the nuclei at rest. A real collision can be too fast to stay in that state, and can eject electrons, and in a solid the neighbours change the last few eV.", "method": "All-electron calculations in PySCF, spin-unrestricted, with scalar relativity (spin-free X2C), Gaussian nuclei, density fitting and no spin–orbit coupling. The basis is Dyall's uncontracted all-electron triple-zeta one, to which we added even-tempered diffuse functions, and d and f functions in its gaps. It has no counterpoise correction. Of the functionals, r²SCAN is the main one, and only ωB97M-V has a term for dispersion.", "search": "At each distance r²SCAN searched the spins and the numbers of filled σ, π, δ and φ orbitals, in the like double-zeta basis, with real orbitals and the symmetry C2v. It moved one electron at a time, tried the neighbouring distances' configurations and orbitals, and tried opposite spins on the two atoms. The other methods ranked up to twelve of its configurations within 2 eV of its lowest, in that basis. Its own lowest few and each of theirs were then run in the triple-zeta basis, where each method gives its lowest. They all start from r²SCAN's orbitals, so they can miss a state that it puts higher or lacks, as where Hartree–Fock would part the two spins further, or slide into another of the same symmetry. No solution's stability was tested, so one may be a saddle point, and too high. For each free atom, up to eight within 2 eV were run in every method. A d-block atom was also run from every high-spin filling of its s and d orbitals, and of their hybrids. Under about 100 eV, Hartree–Fock then made a like search of its own for the pair, and gives the lower of its two results. MP2 and CCSD(T) weren't run on that search's states.", "correlated_methods": "CCSD(T) is unrestricted MP2 in the triple-zeta basis, plus the difference between CCSD(T) and MP2 in the double-zeta one, without its highest empty orbitals. For the pair it's the lowest over the configurations that are lowest in r²SCAN, ωB97M-V or MP2. A run with an amplitude over 0.6 has broken down, and isn't counted, for the pair or for an atom. CCSD(T) also needs the same Hartree–Fock determinant in both bases. So under 100 eV it isn't given where a jump in the difference between their MP2 correlation energies suggests otherwise, as at about 0.2% of points. MP2 and CCSD(T) correlate the outer 26 of the 82 electrons, and are given only at distances where a gap still lies between those and the rest. In MP2 tests of four heavy pairs that freeze shallow shells, that raised the repulsion by up to 4% at 20 to 110 eV, and by up to 16% at a few eV.", "formulas": "ZBL, Kr–C and Molière aren't calculations of this pair. They're the general screened Coulomb formulas that simulators of sputtering and implantation use, with the last two on Firsov's screening length, as in SDTrimSP's manual (Mutzke et al., report IPP 2019-02).", "numerical_checks": "A sample of 89 pairs was searched again, about twice as widely. Atoms with open d shells are the hardest to search, and there is one such atom in 39 of those pairs, and two in 14. Of the sample's 1845 distances, the second search was over 0.05 eV lower at 5 (at worst by 0.08 eV, for Mg–La at 2.2 Å, or 4% of its energy of 2.11 eV), and the first at 4 (at worst by 0.12 eV, for Br–Zr at 2 Å, or 7.1% of its energy of -1.67 eV). At 24 test geometries of 12 pairs, a much finer grid, exact integrals on the same density, and dropping fewer nearly dependent functions each moved r²SCAN's repulsion by at most 0.004 eV, and at most 0.7%.", "lab_check": "This sort of pair hasn't been checked against measurements, which we have only for pairs of noble gases. Pairs of noble gases missed our check against 26 curves of 14 pairs, which were fitted to the scattering of fast beams between 1954 and 1974, and mostly come from one review (Leonas, Sov. Phys. Usp. 15, 266 (1973)). At the middles of those curves, from 0.4 to 78 eV, r²SCAN's closest approach is off by a mean 5.4% (the mark was 5%, the signed mean is +3.7% and the worst 13%), CCSD(T)'s by 5.4% and the ZBL formula's by 9.7%. In its changes between pairs, of a mean 0.61 Å, r²SCAN is off by 21% (the mark was a third), with the right sign in 219 of the 222 over 0.1 Å.", "doubts": ["CCSD(T) puts the free Zr atom's configuration that is lowest in r²SCAN 0.7 eV over another. So the two methods' curves end in unlike atoms, and r²SCAN's last few eV are less sure, as are the formulas' errors against them.", "Some of these results are doubtful; see the notes after them."], "free_atoms_in_r²SCAN": {"Zr": {"spin": 4, "highest_filled_level_eV": -3.19, "spin_in_other_methods": {"ωB97M-V": 2, "Hartree–Fock": 2, "MP2": 2, "CCSD(T)": 2}}, "Mo": {"spin": 6, "highest_filled_level_eV": -4.82}}, "energies_eV": [{"distance_Å": 0.3, "r²SCAN": 10164.2, "LDA": 10136.9, "PBE0": 10157.3, "ωB97M-V": 10162.9, "Hartree–Fock": 10180.0, "ZBL": 10377.5, "Kr–C": 9945.0, "Molière": 10523.3}, {"distance_Å": 0.35, "r²SCAN": 6865.2, "LDA": 6843.3, "PBE0": 6860.0, "ωB97M-V": 6864.6, "Hartree–Fock": 6878.1, "ZBL": 6958.8, "Kr–C": 6666.9, "Molière": 7375.5}, {"distance_Å": 0.4, "r²SCAN": 4890.3, "LDA": 4872.2, "PBE0": 4887.5, "ωB97M-V": 4890.8, "Hartree–Fock": 4907.1, "ZBL": 4829.3, "Kr–C": 4614.2, "Molière": 5331.8}, {"distance_Å": 0.45, "r²SCAN": 3446.9, "LDA": 3432.5, "PBE0": 3443.7, "ωB97M-V": 3446.0, "Hartree–Fock": 3455.2, "ZBL": 3444.9, "Kr–C": 3276.7, "Molière": 3940.3}, {"distance_Å": 0.5, "r²SCAN": 2467.4, "LDA": 2455.3, "PBE0": 2464.9, "ωB97M-V": 2466.6, "Hartree–Fock": 2474.6, "MP2": 2468.0, "CCSD(T)": 2469.4, "ZBL": 2512.9, "Kr–C": 2377.1, "Molière": 2959.6}, {"distance_Å": 0.6, "r²SCAN": 1373.0, "LDA": 1363.6, "PBE0": 1371.6, "ωB97M-V": 1372.7, "Hartree–Fock": 1381.0, "MP2": 1372.5, "CCSD(T)": 1374.7, "ZBL": 1408.9, "Kr–C": 1316.9, "Molière": 1728.0}, {"distance_Å": 0.7, "r²SCAN": 822.7, "LDA": 815.0, "PBE0": 821.7, "ωB97M-V": 822.6, "Hartree–Fock": 831.4, "MP2": 822.5, "CCSD(T)": 824.8, "ZBL": 832.5, "Kr–C": 769.1, "Molière": 1041.3}, {"distance_Å": 0.8, "r²SCAN": 503.9, "LDA": 497.2, "PBE0": 503.1, "ωB97M-V": 503.8, "Hartree–Fock": 512.6, "MP2": 503.6, "CCSD(T)": 505.9, "ZBL": 511.4, "Kr–C": 466.9, "Molière": 641.3}, {"distance_Å": 0.9, "r²SCAN": 305.6, "LDA": 299.9, "PBE0": 304.8, "ωB97M-V": 305.5, "Hartree–Fock": 313.7, "MP2": 304.7, "CCSD(T)": 307.1, "ZBL": 323.9, "Kr–C": 291.8, "Molière": 401.4}, {"distance_Å": 1.0, "r²SCAN": 183.9, "LDA": 179.1, "PBE0": 183.2, "ωB97M-V": 183.7, "Hartree–Fock": 191.3, "MP2": 182.5, "CCSD(T)": 184.9, "ZBL": 210.4, "Kr–C": 186.3, "Molière": 254.5}, {"distance_Å": 1.1, "r²SCAN": 110.6, "LDA": 106.4, "PBE0": 110.0, "ωB97M-V": 110.3, "Hartree–Fock": 117.7, "MP2": 108.7, "CCSD(T)": 111.2, "ZBL": 139.7, "Kr–C": 120.9, "Molière": 162.9}, {"distance_Å": 1.2, "r²SCAN": 66.1, "LDA": 62.2, "PBE0": 65.51, "ωB97M-V": 65.83, "Hartree–Fock": 73.09, "MP2": 63.8, "CCSD(T)": 66.46, "ZBL": 94.59, "Kr–C": 79.41, "Molière": 105.2}, {"distance_Å": 1.3, "r²SCAN": 38.63, "LDA": 34.9, "PBE0": 38.08, "ωB97M-V": 38.37, "Hartree–Fock": 45.62, "MP2": 35.87, "CCSD(T)": 38.72, "ZBL": 65.18, "Kr–C": 52.68, "Molière": 68.39}, {"distance_Å": 1.4, "r²SCAN": 21.55, "LDA": 17.9, "PBE0": 21.03, "ωB97M-V": 21.29, "Hartree–Fock": 28.57, "MP2": 18.29, "CCSD(T)": 21.38, "ZBL": 45.64, "Kr–C": 35.23, "Molière": 44.73}, {"distance_Å": 1.5, "r²SCAN": 11.04, "LDA": 7.456, "PBE0": 10.57, "ωB97M-V": 10.8, "Hartree–Fock": 18.08, "MP2": 7.269, "CCSD(T)": 10.65, "ZBL": 32.43, "Kr–C": 23.7, "Molière": 29.41}, {"distance_Å": 1.6, "r²SCAN": 4.794, "LDA": 1.27, "PBE0": 4.4, "ωB97M-V": 4.608, "Hartree–Fock": 11.37, "MP2": 0.517, "CCSD(T)": 4.22, "ZBL": 23.36, "Kr–C": 16.03, "Molière": 19.42}, {"distance_Å": 1.8, "r²SCAN": -0.962, "LDA": -4.07, "PBE0": -1.093, "ωB97M-V": -0.678, "Hartree–Fock": 4.968, "MP2": -3.535, "CCSD(T)": -1.145, "ZBL": 12.56, "Kr–C": 7.431, "Molière": 8.563}, {"distance_Å": 2.0, "r²SCAN": -2.369, "LDA": -5.397, "PBE0": -2.55, "ωB97M-V": -2.168, "Hartree–Fock": 2.753, "MP2": -5.189, "CCSD(T)": -2.786, "ZBL": 7.021, "Kr–C": 3.49, "Molière": 3.823}], "closest_approach": {"about": "The turning point of a head-on collision with that energy in the centre-of-mass frame, by interpolating each method's energies.", "values": [{"energy_eV": 1, "distance_Å": {"r²SCAN": 1.7, "LDA": 1.606, "PBE0": 1.693, "ωB97M-V": 1.706, "MP2": 1.588, "CCSD(T)": 1.69, "ZBL": 2.746, "Kr–C": 2.337, "Molière": 2.338}, "formulas'_errors_in_%_of_r²SCAN's_distance": {"ZBL": 61.6, "Kr–C": 37.5, "Molière": 37.6}, "of_the_methods_but_Hartree–Fock": {"spread_in_%_of_r²SCAN's_distance": 6.9, "against_ZBL": "all stop the atoms closer together"}}, {"energy_eV": 3, "distance_Å": {"r²SCAN": 1.641, "LDA": 1.565, "PBE0": 1.633, "ωB97M-V": 1.64, "Hartree–Fock": 1.966, "MP2": 1.553, "CCSD(T)": 1.629, "ZBL": 2.313, "Kr–C": 2.04, "Molière": 2.061}, "formulas'_errors_in_%_of_r²SCAN's_distance": {"ZBL": 40.9, "Kr–C": 24.3, "Molière": 25.6}, "of_the_methods_but_Hartree–Fock": {"spread_in_%_of_r²SCAN's_distance": 5.4, "against_ZBL": "all stop the atoms closer together"}}, {"energy_eV": 10, "distance_Å": {"r²SCAN": 1.513, "LDA": 1.47, "PBE0": 1.507, "ωB97M-V": 1.51, "Hartree–Fock": 1.629, "MP2": 1.47, "CCSD(T)": 1.508, "ZBL": 1.877, "Kr–C": 1.722, "Molière": 1.762}, "formulas'_errors_in_%_of_r²SCAN's_distance": {"ZBL": 24.0, "Kr–C": 13.8, "Molière": 16.4}, "of_the_methods_but_Hartree–Fock": {"spread_in_%_of_r²SCAN's_distance": 2.8, "against_ZBL": "all stop the atoms closer together"}}, {"energy_eV": 30, "distance_Å": {"r²SCAN": 1.345, "LDA": 1.324, "PBE0": 1.341, "ωB97M-V": 1.343, "Hartree–Fock": 1.389, "MP2": 1.329, "CCSD(T)": 1.344, "ZBL": 1.523, "Kr–C": 1.44, "Molière": 1.495}, "formulas'_errors_in_%_of_r²SCAN's_distance": {"ZBL": 13.3, "Kr–C": 7.1, "Molière": 11.2}, "of_the_methods_but_Hartree–Fock": {"spread_in_%_of_r²SCAN's_distance": 1.5, "against_ZBL": "all stop the atoms closer together"}}, {"energy_eV": 100, "distance_Å": {"r²SCAN": 1.12, "LDA": 1.112, "PBE0": 1.119, "ωB97M-V": 1.119, "Hartree–Fock": 1.134, "MP2": 1.116, "CCSD(T)": 1.121, "ZBL": 1.185, "Kr–C": 1.145, "Molière": 1.212}, "formulas'_errors_in_%_of_r²SCAN's_distance": {"ZBL": 5.9, "Kr–C": 2.2, "Molière": 8.2}, "of_the_methods_but_Hartree–Fock": {"spread_in_%_of_r²SCAN's_distance": 0.8, "against_ZBL": "all stop the atoms closer together"}}, {"energy_eV": 300, "distance_Å": {"r²SCAN": 0.904, "LDA": 0.9, "PBE0": 0.903, "ωB97M-V": 0.904, "Hartree–Fock": 0.909, "MP2": 0.903, "CCSD(T)": 0.905, "ZBL": 0.917, "Kr–C": 0.894, "Molière": 0.964}, "formulas'_errors_in_%_of_r²SCAN's_distance": {"ZBL": 1.5, "Kr–C": -1.1, "Molière": 6.6}, "of_the_methods_but_Hartree–Fock": {"spread_in_%_of_r²SCAN's_distance": 0.5, "against_ZBL": "all stop the atoms closer together"}}, {"energy_eV": 1000, "distance_Å": {"r²SCAN": 0.661, "LDA": 0.659, "PBE0": 0.661, "ωB97M-V": 0.661, "Hartree–Fock": 0.663, "MP2": 0.661, "CCSD(T)": 0.661, "ZBL": 0.664, "Kr–C": 0.65, "Molière": 0.708}, "formulas'_errors_in_%_of_r²SCAN's_distance": {"ZBL": 0.5, "Kr–C": -1.6, "Molière": 7.1}, "of_the_methods_but_Hartree–Fock": {"spread_in_%_of_r²SCAN's_distance": 0.3, "against_ZBL": "all stop the atoms closer together"}}, {"energy_eV": 3000, "distance_Å": {"r²SCAN": 0.4704, "LDA": 0.4697, "PBE0": 0.4702, "ωB97M-V": 0.4703, "Hartree–Fock": 0.4708, "ZBL": 0.4715, "Kr–C": 0.4634, "Molière": 0.4976}, "formulas'_errors_in_%_of_r²SCAN's_distance": {"ZBL": 0.2, "Kr–C": -1.5, "Molière": 5.8}, "of_the_methods_but_Hartree–Fock": {"spread_in_%_of_r²SCAN's_distance": 0.1, "against_ZBL": "all stop the atoms closer together"}}]}, "momentum_transfer_cross_section": {"about": "The classical scattering integral of 1 − cos θ over the impact area, at that energy in the centre-of-mass frame, by our own quadrature. A calculated curve counts only where it's positive, so the pair's attraction is left out. The nuclear stopping is the energy that the moving atom loses to one at rest, integrated over the impact area, and so is that area times half its loss in a head-on collision. It's for the elements' mean masses, and leaves out electronic stopping.", "values": [{"energy_eV": 100, "area_Å²": {"r²SCAN": 4.46, "LDA": 4.39, "PBE0": 4.45, "ωB97M-V": 4.45, "MP2": 4.43, "CCSD(T)": 4.47, "ZBL": 5.13, "Kr–C": 4.74, "Molière": 5.24}, "formulas'_errors_in_%_of_r²SCAN's_area": {"ZBL": 15.0, "Kr–C": 6.3, "Molière": 17.4}, "nuclear_stopping": {"Zr on Mo": {"energy_in_the_laboratory_eV": 195, "eV_Å²": {"r²SCAN": 435.0, "ZBL": 500.0}}, "Mo on Zr": {"energy_in_the_laboratory_eV": 205, "eV_Å²": {"r²SCAN": 457.0, "ZBL": 526.0}}}}, {"energy_eV": 300, "area_Å²": {"r²SCAN": 2.99, "LDA": 2.97, "PBE0": 2.99, "ωB97M-V": 2.99, "MP2": 2.99, "CCSD(T)": 3.0, "ZBL": 3.14, "Kr–C": 2.98, "Molière": 3.41}, "formulas'_errors_in_%_of_r²SCAN's_area": {"ZBL": 5.1, "Kr–C": -0.5, "Molière": 14.0}, "nuclear_stopping": {"Zr on Mo": {"energy_in_the_laboratory_eV": 585, "eV_Å²": {"r²SCAN": 875.0, "ZBL": 919.0}}, "Mo on Zr": {"energy_in_the_laboratory_eV": 616, "eV_Å²": {"r²SCAN": 920.0, "ZBL": 967.0}}}}, {"energy_eV": 1000, "area_Å²": {"r²SCAN": 1.71, "LDA": 1.7, "PBE0": 1.71, "ωB97M-V": 1.71, "MP2": 1.71, "CCSD(T)": 1.71, "ZBL": 1.71, "Kr–C": 1.63, "Molière": 1.93}, "formulas'_errors_in_%_of_r²SCAN's_area": {"ZBL": 0.0, "Kr–C": -4.3, "Molière": 13.2}, "nuclear_stopping": {"Zr on Mo": {"energy_in_the_laboratory_eV": 1951, "eV_Å²": {"r²SCAN": 1670.0, "ZBL": 1670.0}}, "Mo on Zr": {"energy_in_the_laboratory_eV": 2052, "eV_Å²": {"r²SCAN": 1750.0, "ZBL": 1750.0}}}}, {"energy_eV": 3000, "area_Å²": {"r²SCAN": 0.891, "LDA": 0.888, "PBE0": 0.891, "ωB97M-V": 0.891, "ZBL": 0.898, "Kr–C": 0.865, "Molière": 1.02}, "formulas'_errors_in_%_of_r²SCAN's_area": {"ZBL": 0.7, "Kr–C": -3.0, "Molière": 14.2}, "nuclear_stopping": {"Zr on Mo": {"energy_in_the_laboratory_eV": 5852, "eV_Å²": {"r²SCAN": 2610.0, "ZBL": 2630.0}}, "Mo on Zr": {"energy_in_the_laboratory_eV": 6155, "eV_Å²": {"r²SCAN": 2740.0, "ZBL": 2760.0}}}}]}, "electronic_states": {"about": "In r²SCAN. The screening is the energy as a share of the bare nuclei's repulsion. The spin is the excess of electrons with one spin over those with the other, or 2S. Where S² is well over S(S + 1), the determinant mixes several spin states, and its spin needn't be the true ground state's. Other methods' spins are given where their lowest configuration's differs. A dipole is positive if the second atom's end is. The next configuration's energy is over the lowest's, and is given only where one that was run lies within 1 eV. It has to differ in its numbers of σ, π, δ or φ electrons, or of doubly filled orbitals.", "values": [{"distance_Å": 0.3, "screening": 0.126, "electrons": "30 σ, 36 π, 12 δ, 4 φ", "spin": 0, "S²": 0.0, "highest_filled_level_eV": -1.29, "dipole_D": -1.08, "starts_tried": 13}, {"distance_Å": 0.35, "screening": 0.0993, "electrons": "31 σ, 36 π, 12 δ, 3 φ", "spin": 2, "S²": 2.01, "highest_filled_level_eV": -2.91, "dipole_D": 1.09, "starts_tried": 20}, {"distance_Å": 0.4, "screening": 0.0809, "electrons": "32 σ, 36 π, 12 δ, 2 φ", "spin": 0, "S²": 1.0, "highest_filled_level_eV": -1.28, "dipole_D": 0.77, "spin_in_other_methods": {"PBE0": 2, "ωB97M-V": 2, "Hartree–Fock": 2}, "next_configuration_eV": 0.23, "starts_tried": 21}, {"distance_Å": 0.45, "screening": 0.0641, "electrons": "34 σ, 36 π, 12 δ", "spin": 0, "S²": 0.67, "highest_filled_level_eV": -3.1, "dipole_D": 0.33, "next_configuration_eV": 0.31, "starts_tried": 14}, {"distance_Å": 0.5, "screening": 0.051, "electrons": "34 σ, 36 π, 12 δ", "spin": 0, "S²": 0.64, "highest_filled_level_eV": -3.26, "dipole_D": 0.26, "next_configuration_eV": 0.35, "starts_tried": 12}, {"distance_Å": 0.6, "screening": 0.0341, "electrons": "34 σ, 36 π, 12 δ", "spin": 0, "S²": 0.0, "highest_filled_level_eV": -3.32, "dipole_D": 0.46, "spin_in_other_methods": {"Hartree–Fock": 2}, "starts_tried": 8}, {"distance_Å": 0.7, "screening": 0.0238, "electrons": "34 σ, 36 π, 12 δ", "spin": 0, "S²": 0.0, "highest_filled_level_eV": -3.68, "dipole_D": 0.27, "starts_tried": 6}, {"distance_Å": 0.8, "screening": 0.0167, "electrons": "34 σ, 36 π, 12 δ", "spin": 0, "S²": 0.0, "highest_filled_level_eV": -3.94, "dipole_D": -0.1, "starts_tried": 6}, {"distance_Å": 0.9, "screening": 0.0114, "electrons": "34 σ, 36 π, 12 δ", "spin": 0, "S²": 0.0, "highest_filled_level_eV": -4.61, "dipole_D": -0.16, "starts_tried": 5}, {"distance_Å": 1.0, "screening": 0.0076, "electrons": "34 σ, 36 π, 12 δ", "spin": 0, "S²": 0.0, "highest_filled_level_eV": -6.18, "dipole_D": 0.15, "starts_tried": 5}, {"distance_Å": 1.1, "screening": 0.00503, "electrons": "34 σ, 36 π, 12 δ", "spin": 0, "S²": 0.0, "highest_filled_level_eV": -5.67, "dipole_D": 0.22, "starts_tried": 5}, {"distance_Å": 1.2, "screening": 0.00328, "electrons": "34 σ, 36 π, 12 δ", "spin": 0, "S²": 0.0, "highest_filled_level_eV": -4.87, "dipole_D": 0.07, "starts_tried": 19}, {"distance_Å": 1.3, "screening": 0.00208, "electrons": "34 σ, 36 π, 12 δ", "spin": 0, "S²": 0.0, "highest_filled_level_eV": -3.92, "dipole_D": -0.18, "starts_tried": 22}, {"distance_Å": 1.4, "screening": 0.00125, "electrons": "34 σ, 36 π, 12 δ", "spin": 0, "S²": 0.0, "highest_filled_level_eV": -3.29, "dipole_D": -0.47, "starts_tried": 30}, {"distance_Å": 1.5, "screening": 0.000684, "electrons": "34 σ, 36 π, 12 δ", "spin": 0, "S²": 0.0, "highest_filled_level_eV": -2.87, "dipole_D": -0.78, "spin_in_other_methods": {"Hartree–Fock": 2}, "next_configuration_eV": 0.91, "starts_tried": 30}, {"distance_Å": 1.6, "screening": 0.000317, "electrons": "34 σ, 36 π, 12 δ", "spin": 0, "S²": 0.0, "highest_filled_level_eV": -2.61, "dipole_D": -1.07, "spin_in_other_methods": {"Hartree–Fock": 2}, "next_configuration_eV": 0.31, "starts_tried": 38}, {"distance_Å": 1.8, "screening": -7.16e-05, "electrons": "35 σ, 36 π, 11 δ", "spin": 2, "S²": 2.01, "highest_filled_level_eV": -3.61, "dipole_D": -1.08, "spin_in_other_methods": {"MP2": 0}, "next_configuration_eV": 0.42, "starts_tried": 36}, {"distance_Å": 2.0, "screening": -0.000196, "electrons": "36 σ, 36 π, 10 δ", "spin": 2, "S²": 2.33, "highest_filled_level_eV": -3.92, "dipole_D": -0.67, "spin_in_other_methods": {"MP2": 0}, "next_configuration_eV": 0.24, "starts_tried": 34}]}, "convergence_with_the_basis": [{"distance_Å": 0.45, "r²SCAN_eV": {"double_zeta": 3462.0, "triple_zeta": 3446.9, "quadruple_zeta": 3442.8}, "triple_over_quadruple_in_%": 0.1}, {"distance_Å": 0.9, "r²SCAN_eV": {"double_zeta": 306.2, "triple_zeta": 305.6, "quadruple_zeta": 304.1}, "triple_over_quadruple_in_%": 0.5}, {"distance_Å": 1.3, "r²SCAN_eV": {"double_zeta": 38.91, "triple_zeta": 38.63, "quadruple_zeta": 38.26}, "triple_over_quadruple_in_%": 1.0}, {"distance_Å": 1.6, "r²SCAN_eV": {"double_zeta": 5.0, "triple_zeta": 4.794, "quadruple_zeta": 4.692}, "triple_over_quadruple_in_%": 2.2}], "against_VASP": {"about": "How close VASP's PAW files can come. These are other runs than those above: r²SCAN without spin and with Fermi smearing of 0.3 eV, for the pair and its atoms, so that both codes treat spin and occupations alike. The values are free energies. VASP had its PBE-made files, a cubic box of 11 Å and the stated cutoff. Its error is against PySCF with all electrons, and includes those of its frozen cores, its overlapping spheres, its cutoff and its box, and that of PySCF's basis. The box's reached 3.5% in tests with Cs, at 3 eV. VASP's error is given as a percentage only where the all-electron repulsion is over 3 eV. A null is a run that didn't converge or finish, as VASP's may not where its spheres overlap far.", "values": [{"distance_Å": 1.0, "all_electrons_eV": 179.5, "VASP_eV": {"Zr_sv and Mo at 400 eV": 101.4, "Zr_sv and Mo_pv at 400 eV": 148.0, "Zr_sv_GW and Mo_sv_GW at 900 eV": 183.7}, "error_in_%": {"Zr_sv and Mo at 400 eV": -43.5, "Zr_sv and Mo_pv at 400 eV": -17.5, "Zr_sv_GW and Mo_sv_GW at 900 eV": 2.4}}, {"distance_Å": 1.1, "all_electrons_eV": 106.1, "VASP_eV": {"Zr_sv and Mo at 400 eV": 64.65, "Zr_sv and Mo_pv at 400 eV": 94.78, "Zr_sv_GW and Mo_sv_GW at 900 eV": 109.7}, "error_in_%": {"Zr_sv and Mo at 400 eV": -39.1, "Zr_sv and Mo_pv at 400 eV": -10.7, "Zr_sv_GW and Mo_sv_GW at 900 eV": 3.3}}, {"distance_Å": 1.2, "all_electrons_eV": 61.64, "VASP_eV": {"Zr_sv and Mo at 400 eV": 43.04, "Zr_sv and Mo_pv at 400 eV": 58.8, "Zr_sv_GW and Mo_sv_GW at 900 eV": 63.46}, "error_in_%": {"Zr_sv and Mo at 400 eV": -30.2, "Zr_sv and Mo_pv at 400 eV": -4.6, "Zr_sv_GW and Mo_sv_GW at 900 eV": 3.0}}, {"distance_Å": 1.3, "all_electrons_eV": 34.16, "VASP_eV": {"Zr_sv and Mo at 400 eV": 28.99, "Zr_sv and Mo_pv at 400 eV": 34.1, "Zr_sv_GW and Mo_sv_GW at 900 eV": 34.9}, "error_in_%": {"Zr_sv and Mo at 400 eV": -15.1, "Zr_sv and Mo_pv at 400 eV": -0.2, "Zr_sv_GW and Mo_sv_GW at 900 eV": 2.2}}, {"distance_Å": 1.4, "all_electrons_eV": 17.03, "VASP_eV": {"Zr_sv and Mo at 400 eV": 17.37, "Zr_sv and Mo_pv at 400 eV": 17.46, "Zr_sv_GW and Mo_sv_GW at 900 eV": 17.24}, "error_in_%": {"Zr_sv and Mo at 400 eV": 2.0, "Zr_sv and Mo_pv at 400 eV": 2.5, "Zr_sv_GW and Mo_sv_GW at 900 eV": 1.2}}, {"distance_Å": 1.5, "all_electrons_eV": 6.42, "VASP_eV": {"Zr_sv and Mo at 400 eV": 7.966, "Zr_sv and Mo_pv at 400 eV": 6.745, "Zr_sv_GW and Mo_sv_GW at 900 eV": 6.41}, "error_in_%": {"Zr_sv and Mo at 400 eV": 24.1, "Zr_sv and Mo_pv at 400 eV": 5.1, "Zr_sv_GW and Mo_sv_GW at 900 eV": -0.1}}, {"distance_Å": 1.6, "all_electrons_eV": 0.01, "VASP_eV": {"Zr_sv and Mo at 400 eV": 1.407, "Zr_sv and Mo_pv at 400 eV": 0.226, "Zr_sv_GW and Mo_sv_GW at 900 eV": -0.064}}, {"distance_Å": 1.8, "all_electrons_eV": -5.669, "VASP_eV": {"Zr_sv and Mo at 400 eV": -4.962, "Zr_sv and Mo_pv at 400 eV": -5.492, "Zr_sv_GW and Mo_sv_GW at 900 eV": -5.724}}, {"distance_Å": 2.0, "all_electrons_eV": -6.976, "VASP_eV": {"Zr_sv and Mo at 400 eV": -6.723, "Zr_sv and Mo_pv at 400 eV": -6.879, "Zr_sv_GW and Mo_sv_GW at 900 eV": -7.008}}, {"distance_Å": 2.2, "all_electrons_eV": -6.766, "VASP_eV": {"Zr_sv and Mo at 400 eV": -6.708, "Zr_sv and Mo_pv at 400 eV": -6.735, "Zr_sv_GW and Mo_sv_GW at 900 eV": -6.784}}]}, "notes_on_the_results": {"doubts": ["At 1.8 Å a coupled-cluster amplitude is over 0.25, so one determinant describes the pair poorly, and MP2 and CCSD(T) are less sure there.", "At 1.4, 1.5, 1.6, 1.8, 2 Å MP2 is over 1.5 eV and over 10% from CCSD(T), so its second order isn't enough there."]}, "run_times": ["a free atom's levels in PySCF, in r²SCAN and then Hartree–Fock, to choose its frozen core, 2 runs (1 atoms): 7 to 10 s each on 16 vCPUs (AMD EPYC).", "all-electron runs of a free atom in PySCF: a search of its configurations in r²SCAN, and then LDA, PBE0, ωB97M-V, Hartree–Fock, MP2 and CCSD(T), 2 runs (1 atoms): 171 to 209 s each on 16 vCPUs (AMD EPYC, Intel Xeon).", "all-electron runs of the pair at each distance in PySCF: a search of its configurations in r²SCAN, and then LDA, PBE0, ωB97M-V, Hartree–Fock, MP2 and CCSD(T) (2 atoms): 6,755 s on 32 vCPUs (Intel Xeon).", "a search of the pair's configurations, in all-electron Hartree–Fock in PySCF (2 atoms): 4,647 s on 16 vCPUs (Intel Xeon).", "all-electron runs of a free atom in PySCF, from each high-spin filling of its s and d orbitals: r²SCAN, LDA, PBE0, ωB97M-V, Hartree–Fock, MP2 and CCSD(T), 2 runs (1 atoms): 227 to 260 s each on 16 vCPUs (AMD EPYC).", "all-electron r²SCAN single points without spin in PySCF, of the pair and its atoms (2 atoms): 153 s on 16 vCPUs (AMD EPYC)."]}